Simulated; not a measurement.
{"formula": "LaCu2Ga5", "space_group": "Immm", "property": "relaxed structure and formation energy", "method": {"name": "r²SCAN", "program": "dft", "known_error": "On alloys and other crystals with few anions or none in our tests, it missed measured formation enthalpies by 0.05 eV per atom and volumes by 1.5% on average. Its competing phases and elements may have used any of our builds. Put on one zero, their energies agreed within 0.13 meV per atom in nine of ten, but about one magnetic run in fifty ended in another state."}, "notes": ["A learned potential took the relaxation's first steps, and DFT finished it. No distortion of lower symmetry was looked for, except any that an order of spins or orbitals brings, so the crystal may be unstable against one.", "The hull is built from a list of measured and predicted phases of these elements, in the same method. Most of those were relaxed by a learned potential and then loosely by DFT, which in a few left the potential's cell as it was.", "In our tests the cohesive energies of 22 transition metals missed by 0.4 eV per atom on average, and a compound carries its elements' errors in proportion.", "The states at the Fermi level are averaged over about 0.1 eV.", "A label such as Ga1 counts that element's sites, in the structure's order.", "The formation energy is relative to double hcp La, fcc Cu and α-Ga.", "Our list of phases has no other structure of this formula, so none was compared."], "values": {"formation_energy_eV_per_atom": -0.38, "energy_above_hull_meV_per_atom": 49, "cohesive_energy_eV_per_atom": 3.62, "band_gap_eV": 0.0, "states_at_fermi_level_per_eV_per_atom": 0.26, "unenhanced_sommerfeld_coefficient_mJ_per_K2_per_mol_of_atoms": 0.61, "density_g_per_cm3": 7.3, "volume_Å3_per_atom": 17.47, "magnetic_order": "none", "dimensions_of_bonding": 3, "is_polar": false, "nearest_neighbours_Å": {"Cu–Ga": 2.38, "La–Cu": 3.25}, "neighbours": {"La": "4 Cu at 3.25 Å and 14 Ga (8 at 3.31, 2 at 3.50 and 4 at 3.70 Å)", "Cu": "7 Ga (1 at 2.38, 2 at 2.42 and 4 at 2.59 Å) and 2 La at 3.25 Å", "Ga1": "2 Cu at 2.38 Å (180° apart), 8 Ga at 2.83 Å and 2 La at 3.50 Å [cuboctahedron]", "Ga2": "3 Cu (1 at 2.42 and 2 at 2.59 Å), 6 Ga at 2.66 to 2.97 Å and 3 La (2 at 3.31 and 1 at 3.70 Å)"}, "lowest_mixture_of_other_formulas": [{"formula": "LaCuGa6", "space_group": "P4/mmm", "share_of_atoms": 0.518, "formation_energy_eV_per_atom": -0.433, "structure_is_from": "Alexandria"}, {"formula": "LaCuGa3", "space_group": "I4mm", "share_of_atoms": 0.301, "formation_energy_eV_per_atom": -0.608}, {"formula": "Cu9Ga4", "space_group": "P-43m", "share_of_atoms": 0.181, "formation_energy_eV_per_atom": -0.118, "structure_is_from": "the Materials Project"}], "energy_above_that_mixture_meV_per_atom": 49}, "structure": {"cell": {"a": 4.062, "b": 6.992, "c": 9.84}, "sites": [["La", "2a", 0, 0, 0], ["Cu", "4j", 0.5, 0, 0.2584], ["Ga", "2d", 0.5, 0, 0.5], ["Ga", "8l", 0, 0.1901, 0.3515]], "relaxed_in": "r²SCAN", "before_relaxation": {"source": "a calculated one from the Alexandria database", "space_group": "Immm", "cell": {"a": 4.115, "b": 7.082, "c": 9.906}, "sites": [["La", "2a", 0, 0, 0], ["Cu", "4j", 0.5, 0, 0.256], ["Ga", "2d", 0.5, 0, 0.5], ["Ga", "8l", 0, 0.1906, 0.3525]]}}, "notes_on_the_results": {"notes": ["The relaxed crystal is itself among the listed phases, one from Alexandria.", "No lower state came from starting with parallel spins."]}, "run_times": {"relaxation_and_ground_state": ["The learned potential PET-MAD, first guess at the structure, which DFT may not use (8 atoms): 16 s on 4 vCPUs (AMD EPYC).", "r²SCAN single point, 5 runs (8 atoms): from 9 s (72 k-points, spin-polarised) to 21 s (640 k-points) on 4 vCPUs (AMD EPYC), summing to 74 s.", "r²SCAN relaxation, 2 runs (8 atoms): 9 s (288 k-points, 5 steps) and 13 s (640 k-points, 4 steps) on 16 vCPUs (AMD EPYC).", "r²SCAN single point with band energies (8 atoms, 320 k-points, bands at 244 k-points): 11 s on 16 vCPUs (AMD EPYC).", "Together these used 15 vCPU-minutes."]}}